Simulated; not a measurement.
{"formula": "C17H13NO3", "space_group": "P-1", "property": "orbital make-up of the electronic states", "method": {"name": "r²SCAN+rVV10, with Löwdin's projections of the states", "program": "our DFT code", "known_error": "In our tests on 61 crystals, our DFT code and VASP agreed within 0.05 eV on a centre and 1 point on a share nine times in ten, but another choice of orbitals often changes a share by 10 to 60% of itself, and typically moves a centre by 0.1 eV, or by 0.3 for an early metal's d and 0.7 for a metal's p."}, "notes": ["Our DFT code projects the states on free atoms' orbitals, made orthogonal by Löwdin's method, and our own script averages over energy, so counts and shares are approximate.", "A shell's centre is the mean energy of the middle 80% of its filled states, over all its element's atoms, and its marks are the means around their 10% and 90% points. Its count includes its share of the bonds, so a formally empty shell has one too.", "Energies are from the valence-band top, and states are counted down to −12 eV. A shell may have gaps between its marks, so its centre is a mean and needn't be a level. Weight in a distant band can pull a mark far out, and the centre too.", "The shares of the highest filled and the lowest empty state are means over any states that are degenerate with them. Those within 0.3 eV can differ, since a flatter band nearby can outweigh that state.", "The rest of the states lies in shells that aren't named, such as most elements' outer s, or in no orbital, as between the atoms.", "The remaining notes are on the crystal's structure and ground state.", "In a crystal of molecules, the gap in r²SCAN+rVV10 was typically 35 to 45% narrower than by G₀W₀ in our tests."], "caution": "Some of these results are doubtful; see the notes after them.", "values": {"filled_shells": {"C 2p": {"electrons_per_atom": 2.7, "centre_eV": -4.78, "lower_mark_eV": -9.5, "upper_mark_eV": -0.9}, "H 1s": {"electrons_per_atom": 0.7, "centre_eV": -5.48, "lower_mark_eV": -9.6, "upper_mark_eV": -2.9}, "O 2p": {"electrons_per_atom": 4.5, "centre_eV": -3.61, "lower_mark_eV": -7.9, "upper_mark_eV": -0.3}, "N 2p": {"electrons_per_atom": 3.2, "centre_eV": -4.97, "lower_mark_eV": -10.3, "upper_mark_eV": -0.4}}, "shares_within_0.3_eV_of_the_valence_band_top_percent": {"C 2p": 46, "O 2p": 41, "N 2p": 9, "H 1s": 2, "the rest": 3}, "shares_within_0.3_eV_of_the_conduction_band_bottom_percent": {"C 2p": 66, "O 2p": 25, "N 2p": 5, "H 1s": 1, "the rest": 3}, "shares_of_the_highest_filled_state_percent": {"C 2p": 76, "O 2p": 23, "the rest": 1}, "shares_of_the_lowest_empty_state_percent": {"C 2p": 67, "O 2p": 25, "N 2p": 5, "H 1s": 1, "the rest": 3}}, "structure": {"cell": {"a": 7.336, "b": 9.205, "c": 10.309, "alpha": 89.23, "beta": 72.17, "gamma": 73.19}, "sites": [["C", "2i", 0.0002, 0.1632, 0.1304], ["C", "2i", 0.0148, 0.0266, 0.7063], ["C", "2i", 0.0165, 0.4935, 0.7786], ["C", "2i", 0.0918, 0.9402, 0.7998], ["C", "2i", 0.1414, 0.3522, 0.7748], ["C", "2i", 0.1586, 0.9866, 0.3146], ["C", "2i", 0.166, 0.4403, 0.0998], ["C", "2i", 0.1705, 0.1787, 0.1549], ["C", "2i", 0.1829, 0.5209, 0.5514], ["C", "2i", 0.1909, 0.616, 0.4452], ["C", "2i", 0.2526, 0.0882, 0.2443], ["C", "2i", 0.306, 0.2822, 0.6533], ["C", "2i", 0.3186, 0.3754, 0.5362], ["C", "2i", 0.3374, 0.5637, 0.3207], ["C", "2i", 0.4622, 0.2326, 0.9884], ["C", "2i", 0.4655, 0.325, 0.4088], ["C", "2i", 0.4749, 0.4176, 0.3019], ["H", "2i", 0.0618, 0.7658, 0.94], ["H", "2i", 0.0922, 0.1027, 0.6495], ["H", "2i", 0.0827, 0.7283, 0.4637], ["H", "2i", 0.1146, 0.2894, 0.8644], ["H", "2i", 0.2248, 0.9535, 0.8174], ["H", "2i", 0.2229, 0.9194, 0.3857], ["H", "2i", 0.3458, 0.6365, 0.2371], ["H", "2i", 0.386, 0.0995, 0.2624], ["H", "2i", 0.41, 0.6197, 0.7964], ["H", "2i", 0.4285, 0.7876, 0.6016], ["H", "2i", 0.4545, 0.2046, 0.8877], ["H", "2i", 0.4552, 0.8707, 0.9771], ["H", "2i", 0.4611, 0.681, 0.0189], ["O", "2i", 0.0347, 0.5787, 0.6715], ["O", "2i", 0.2301, 0.528, 0.0198], ["O", "2i", 0.4237, 0.154, 0.6486], ["N", "2i", 0.2618, 0.2889, 0.0883]], "relaxed_in": "r²SCAN+rVV10", "starting_structure": "a measured one from the Crystallography Open Database"}, "ground_state": {"method": "r²SCAN+rVV10", "program": "our DFT code", "energy_above_hull_meV_per_atom": 225, "magnetic_order": "none"}, "notes_on_the_results": {"notes": ["What a shell has below the lowest energy that is counted, as in the 2s bands of N, O and F, is left out, so its count can be short. That limit may run through a band here, so the marks and centres of N 2p may depend on it."]}, "run_times": {"this_property": ["Our DFT code, r²SCAN+rVV10 single point with density of states (68 atoms, 36 k-points, 378-point k-mesh for the density of states): 5.6 min on 16 vCPUs (Intel Xeon)."]}}